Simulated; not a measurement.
{"formula": "TaOBr2Cl", "space_group": "C2/m", "property": "lattice thermal conductivity", "of": {"temperature_K": 300}, "method": {"name": "the phonons' Boltzmann equation with three-phonon, four-phonon and isotope scattering, and wave-like tunnelling between branches, on forces from r²SCAN+rVV10", "program": "The DFT code, phono3py 4.13 and FourPhonon 1.3, with our own scripts for the force constants", "known_error": "In our test of r²SCAN+rVV10 near 300 K on 14 crystals of layers or chains, and none of molecules, it was typically a factor of 1.4 from the measured value, and mostly too high."}, "notes": ["Br and Cl are ordered here on sites with like surroundings, over which a real sample may mix them at random. The conductivity is the ordered model's. Scattering by disorder is left out, so the disordered alloy's may be several times lower, above all where it mixes unlike masses.", "The conductivity is a mean over directions, for the perfect lattice as it is at 0 K, whether or not that survives to this temperature.", "The force constants were fitted to the forces in 142 randomly displaced supercells, with Born charges found by perturbation theory with r²SCAN.", "Across weak bonds the value is the least sure: in three layered crystals, other random supercells moved it by 11 to 24%, and the ratio of the best direction to the worst by up to 37%.", "The strongest bonds set the cubic forces' share, which says little of a loosely held atom.", "The carriers' medians are weighted by the heat that each mode carries, and that of the free path needn't be the product of the other two. These medians follow whichever modes still carry the heat, so more scattering can raise them.", "The carriers' speed along a direction is only its part that way, and the figures that name no direction are of the mean.", "Branches are counted from the lowest at each wavevector.", "The phonons' mesh has 850 wavevectors, and a listed mode's share of the heat is that of all its equivalent wavevectors together. The modes nearest Γ also stand for the longer waves that the mesh misses, so their shares, and those of the lowest frequencies, depend on the mesh. The four-phonon rates are sampled at random, so the lifetime and share of a mode that is scattered mostly that way can be far off.", "Tunnelling between branches is in the conductivity, and is left out of the shares of the heat and of the medians.", "An element's sites are numbered in the order in which the structure lists them.", "Wavevectors q are in the reciprocal axes of the conventional cell.", "The values leave out spin–orbit coupling.", "The remaining notes are on the crystal's structure and ground state.", "The gap of a halide in r²SCAN+rVV10 is typically 25 to 35% too narrow, by our tests."], "values": {"conductivity_W_per_m_K": 2.8, "conductivity_by_axis_W_per_m_K": {"a": 0.62, "b": 7.2, "c": 0.55}, "isotopically_pure_conductivity_W_per_m_K": 2.8, "conductivity_in_100_nm_grains_W_per_m_K": 2.4, "conductivity_by_axis_within_one_100_nm_grain_W_per_m_K": {"a": 0.46, "b": 6.2, "c": 0.39}, "frequency_below_which_heat_is_carried_in_100_nm_grains_cm-1": {"50%": 104, "90%": 655}, "percent_of_heat_by_the_lowest_three_branches_in_100_nm_grains": 21, "lattice_thermal_diffusivity_mm2_per_s": 1.8, "isochoric_heat_capacity_MJ_per_m3_K": 1.51, "heat_carriers": {"median_free_path_nm": 8.3, "median_speed_km_per_s": 4.0, "median_lifetime_ps": 3.2, "percent_of_heat_capacity_that_carries_half_the_heat": 4.5}, "heat_carriers_along_the_best_direction": {"median_speed_km_per_s": 4.4, "median_lifetime_ps": 2.5, "percent_of_heat_capacity_that_carries_half_the_heat": 2.7}, "heat_carriers_along_the_worst_direction": {"median_speed_km_per_s": 1.3, "median_lifetime_ps": 21, "percent_of_heat_capacity_that_carries_half_the_heat": 0.13}, "frequency_below_which_heat_is_carried_cm-1": {"50%": 84, "90%": 634}, "percent_of_heat_by_frequency_cm-1": {"0 to 100": 55, "100 to 200": 18, "200 to 300": 7, "300 to 400": 2, "400 to 500": 0, "500 to 600": 6, "600 to 700": 6, "700 to 800": 4, "over 800": 1}, "percent_of_heat_by_branch": {"1": 10, "2": 9, "3": 8, "4": 12, "5": 7, "6": 0, "7 to 30": 54}, "modes_that_carry_the_most_heat": [{"branch": 4, "at": "q = (0, 1/17, 1/5)", "equivalent_wavevectors": 4, "frequency_cm-1": 36, "speed_km_per_s": 5.6, "lifetime_ps": 8.8, "percent_of_heat": 1.5}, {"branch": 3, "at": "q = (1/5, 1/17, 0)", "equivalent_wavevectors": 4, "frequency_cm-1": 35, "speed_km_per_s": 5.8, "lifetime_ps": 8.6, "percent_of_heat": 1.5}, {"branch": 2, "at": "q = (0, 1/17, 0)", "equivalent_wavevectors": 2, "frequency_cm-1": 10, "speed_km_per_s": 2.0, "lifetime_ps": 130, "percent_of_heat": 1.3}, {"branch": 3, "at": "q = (1/5, 1/17, −1/5)", "equivalent_wavevectors": 4, "frequency_cm-1": 35, "speed_km_per_s": 5.7, "lifetime_ps": 7.4, "percent_of_heat": 1.3}, {"branch": 3, "at": "q = (0, 1/17, 0)", "equivalent_wavevectors": 2, "frequency_cm-1": 34, "speed_km_per_s": 5.9, "lifetime_ps": 11, "percent_of_heat": 1.0}, {"branch": 4, "at": "q = (1/5, 1/17, 1/5)", "equivalent_wavevectors": 4, "frequency_cm-1": 38, "speed_km_per_s": 5.3, "lifetime_ps": 6.4, "percent_of_heat": 0.8}, {"branch": 3, "at": "q = (2/5, 1/17, −1/5)", "equivalent_wavevectors": 4, "frequency_cm-1": 37, "speed_km_per_s": 5.4, "lifetime_ps": 6.0, "percent_of_heat": 0.8}, {"branch": 4, "at": "q = (2/5, 1/17, 0)", "equivalent_wavevectors": 4, "frequency_cm-1": 38, "speed_km_per_s": 5.2, "lifetime_ps": 6.5, "percent_of_heat": 0.7}], "heat_capacity_weighted_anharmonic_linewidth_percent_of_frequency": 2.7, "cubic_forces_at_classical_thermal_displacements_percent_of_harmonic": 17, "four_phonon_percent_of_heat_carrying_phonons_scattering": 16, "tunnelling_percent_of_conductivity": 4}, "structure": {"cell": {"a": 12.992, "b": 3.805, "c": 11.246, "beta": 117.29}, "sites": [["Ta", "4i", 0.1217, 0, 0.1972], ["O", "4i", 0.3916, 0, 0.8225], ["Br", "4i", 0.1106, 0, 0.9515], ["Br", "4i", 0.0993, 0, 0.4001], ["Cl", "4i", 0.3186, 0, 0.2861]], "relaxed_in": "r²SCAN+rVV10", "starting_structure": "a calculated one from the Open Quantum Materials Database"}, "ground_state": {"method": "r²SCAN+rVV10", "program": "dft", "energy_above_hull_meV_per_atom": 2, "magnetic_order": "none"}, "notes_on_the_results": {"notes": ["The conductivity would be 25% higher without four-phonon scattering, and 13% lower in the relaxation-time approximation.", "Our own correction for the longest sound waves, which phono3py's mesh samples poorly, gives 6% of the conductivity.", "The grains' walls are taken to scatter every phonon. The conductivity in grains includes 0.12 W/(m K) of tunnelling, which was calculated again with the walls' scattering added to the modes' widths. The values by axis within one grain include tunnelling.", "Tunnelling isn't calculated again for the mean values without four-phonon scattering and with one isotope of each element, but is held at 0.11 W/(m K).", "By the fitted force constants, the lowest optical mode at Γ is 36 cm⁻¹, moving the atoms mostly along a, with 54% of its kinetic energy on Ta and 33% on Br (27% on Br2); and the lowest mode of the waves that double the cell, at q = (0, 0, 1/2), is 11 cm⁻¹, moving the atoms mostly along a, with 50% of its kinetic energy on Ta and 37% on Br (22% on Br1 and 15% on Br2). Under 40 cm⁻¹ the fit can be off by tens of cm⁻¹, and can hide a weak instability. A mode can be low because its atoms are heavy, so these shares needn't show which atom is held most loosely.", "A separate calculation of its harmonic spectrum, by frozen waves, found no imaginary mode at its own wavevectors."]}, "run_times": {"this_property": ["Drawing of randomly displaced supercells: 1 s on 4 vCPUs (Intel Xeon).", "r²SCAN+rVV10 single point, 90 runs: from 5 s (50 atoms, 4 k-points) to 39 s (50 atoms, 8 k-points) on 16 vCPUs, summing to 18 min.", "r²SCAN+rVV10 single point, 56 runs: from 17 s (40 atoms, 4 k-points) to 37 s (30 atoms, 2×2×2 k-mesh) on 4 vCPUs (Intel Xeon), summing to 22 min.", "r²SCAN DFPT permittivity and Born charges with their ground state (10 atoms, 80 k-points, further k-points of its own for the field's response): 24 s on 16 vCPUs (Intel Xeon).", "phono3py and FourPhonon, phonon Boltzmann transport with three-phonon scattering and randomly sampled four-phonon processes, after a fit of force constants to given forces (10 atoms, 850 three-phonon q-points): 6.1 min on 16 vCPUs (AMD EPYC).", "Together these used 8.0 vCPU-hours."]}}